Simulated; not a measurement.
{"formula": "HfS2", "space_group": "Fd-3m", "property": "Seebeck coefficient against doping and temperature", "of": {"carriers": "holes"}, "method": {"name": "Boltzmann equation at a constant relaxation time, on HSE06's bands with spin–orbit coupling, as our own script fitted them to its levels and r²SCAN's", "program": "The DFT code and BoltzTraP2 26.3.1", "known_error": "In our tests on 16 doped crystals with gaps under 1 eV in r²SCAN, it missed 66 measured coefficients by 20 μV/K in the median, and nine in ten by under 70."}, "notes": ["BoltzTraP2 interpolated the bands from 38 k-points that symmetry leaves distinct, and misses further points near the edges by about 1 meV.", "Each mass is that of one parabolic band with as many holes and the same conductivity or Seebeck coefficient.", "While one sign of carrier conducts, the coefficient depends on how the relaxation time changes with energy, and not on its length. The second set of values has scattering in proportion to the density of states, which in doped crystals missed measurements by more, nearly always falling short, and sometimes had the wrong sign.", "Doping only moves the Fermi level in the static crystal's bands, which is crude at 10²¹ per cm³. Phonon drag and polarons are left out, and whether the crystal can be so doped or so heated isn't calculated."], "structure": {"origin_choice": 2, "cell": {"a": 10.359}, "sites": [["Hf", "16c", 0, 0, 0], ["S", "32e", 0.246, 0.246, 0.246]], "relaxed_in": "r²SCAN", "starting_structure": "a calculated one from the Alexandria database"}, "values": {"net_doping_per_cm3": [1e+18, 1e+19, 1e+20, 1e+21], "seebeck_coefficient_microvolt_per_K": {"300 K": [532, 336, 158, 59], "600 K": [641, 444, 254, 112], "900 K": [708, 512, 318, 151]}, "seebeck_coefficient_with_scattering_by_density_of_states_microvolt_per_K": {"300 K": [468, 273, 105, 22], "600 K": [567, 370, 182, 52], "900 K": [621, 431, 239, 86]}, "conductivity_over_relaxation_time_1e18_per_ohm_m_s": {"300 K": [0.031, 0.3, 2.9, 23], "600 K": [0.027, 0.27, 2.6, 23], "900 K": [0.025, 0.25, 2.4, 22]}, "undoped_seebeck_coefficient_microvolt_per_K": {"900 K": -373}, "undoped_seebeck_coefficient_with_scattering_by_density_of_states_microvolt_per_K": {"900 K": -704}, "undoped_conductivity_over_relaxation_time_1e18_per_ohm_m_s": {"900 K": 0.0017}, "undoped_carriers_of_each_sign_per_cm3": {"900 K": 1.9e+16}, "fermi_level_below_the_valence_band_top_eV": {"300 K": [-0.09, -0.03, 0.04, 0.21], "600 K": [-0.25, -0.13, 0.0, 0.2], "900 K": [-0.43, -0.26, -0.07, 0.17]}, "conductivity_mass_in_electron_masses": {"300 K": [0.92, 0.93, 0.98, 1.2], "600 K": [1.0, 1.1, 1.1, 1.2], "900 K": [1.1, 1.1, 1.2, 1.3]}, "seebeck_mass_in_electron_masses": {"300 K": [1.3, 1.4, 1.4, 2.0], "600 K": [1.6, 1.6, 1.6, 2.1], "900 K": [1.8, 1.8, 1.8, 2.1]}, "highest_power_factor_over_relaxation_time_1e10_W_per_m_K2_s": {"300 K": 8.2, "600 K": 29, "900 K": 51}, "doping_at_that_power_factor_per_cm3": {"300 K": 1e+21, "600 K": 1e+21, "900 K": 1e+21}, "seebeck_coefficient_at_that_power_factor_microvolt_per_K": {"300 K": 59, "600 K": 112, "900 K": 151}, "with_a_coefficient_of_at_least_100_microvolt_per_K": {"highest_power_factor_over_relaxation_time_1e10_W_per_m_K2_s": {"300 K": 7.4}, "doping_at_that_power_factor_per_cm3": {"300 K": 2e+20}, "seebeck_coefficient_at_that_power_factor_microvolt_per_K": {"300 K": 120}}, "gap_of_these_bands_eV": 1.37}, "ground_state": {"method": "r²SCAN", "program": "dft", "energy_above_hull_meV_per_atom": 9, "magnetic_order": "none"}, "notes_on_the_results": {"notes": ["The bands are r²SCAN's, corrected by a fit to HSE06's own levels at 33 k-points. Near the edges the fit misses a point that is left out of it by about 1 meV, on average.", "The bands have a gap of 1.37 eV, against a gap of 0.90 eV in r²SCAN with spin–orbit coupling.", "Within 0.3 eV of their top, the valence bands have maxima at Γ (one valley, shared by 2 bands) and at Γ (one valley, 0.21 eV lower).", "The undoped values hang on the gap, and the coefficient above all on the assumption that electrons and holes have the same relaxation time. At 900 K they hold only for a perfect crystal, since a real one's defects can outnumber so few carriers. At 300 and 600 K the gap is too wide for the sums to give them.", "The highest power factor is sought among the dopings of 10¹⁷ to 10²¹ per cm³ that give the coefficient the carriers' own sign, and leave the Fermi level within 0.5 eV of the gap. At 300, 600 and 900 K it is still rising at one of those limits. At 300 K its coefficient is under 100 μV/K in size, so the carriers' own conduction of heat would leave a poor thermoelectric.", "The remaining notes are on the crystal's structure and ground state.", "The crystal lies 9 meV per atom above another structure of this formula, one from the Materials Project in space group P-3m1.", "At its size, the gap in r²SCAN is typically 20 to 40% too narrow, by our tests, and can be under half the real one."]}, "run_times": {"this_property": ["r²SCAN+SOC single point with band energies, 3 runs (12 atoms, 4×4×4 k-mesh): from 11 s (bands at 10 k-points) to 26 s (bands at 42 k-points) on 16 vCPUs (AMD EPYC), summing to 48 s.", "r²SCAN+SOC single point with band energies (12 atoms, 4×4×4 k-mesh, bands at 3 k-points): 37 s on 4 vCPUs (AMD EPYC).", "Gaussian-process model of a hybrid's correction to the bands, 3 runs: 1 s each on 4 vCPUs (AMD EPYC), summing to 3 s.", "HSE06+SOC single point with band energies, 3 runs (12 atoms, 16 k-points, light settings): from 1.9 min (bands at 9 k-points) to 2.8 min (bands at 12 k-points) on 16 vCPUs (AMD EPYC), summing to 7.4 min.", "BoltzTraP2, band interpolation and Boltzmann transport (12 atoms, 7 bands, 38 irreducible k-points): 3 s on 4 vCPUs (AMD EPYC).", "BoltzTraP2, band interpolation and search for valleys (12 atoms, 7 bands, 38 irreducible k-points): 2 s on 4 vCPUs (AMD EPYC).", "Together these used 2.2 vCPU-hours."]}}